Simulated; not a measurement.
{"formula": "CaPd2In4", "space_group": "Pnma", "property": "relaxed structure and formation energy", "method": {"name": "r²SCAN", "program": "dft", "known_error": "On alloys and other crystals with few anions or none in our tests, it missed measured formation enthalpies by 0.05 eV per atom and volumes by 1.5% on average. Its competing phases and elements may have used any of our builds. Put on one zero, their energies agreed within 0.13 meV per atom in nine of ten, but about one magnetic run in fifty ended in another state."}, "notes": ["A learned potential took the relaxation's first steps, and DFT finished it. No distortion of lower symmetry was looked for, except any that an order of spins or orbitals brings, so the crystal may be unstable against one.", "The hull is built from a list of measured and predicted phases of these elements, in the same method. Most of those were relaxed by a learned potential and then loosely by DFT, which in a few left the potential's cell as it was.", "In our tests the cohesive energies of 22 transition metals missed by 0.4 eV per atom on average, and a compound carries its elements' errors in proportion.", "The states at the Fermi level are averaged over about 0.1 eV.", "A label such as Pd1 counts that element's sites, in the structure's order.", "The formation energy is relative to fcc Ca, fcc Pd (ferromagnetic in r²SCAN, unlike the real metal; the moments lower that metal by about 10 meV per Pd atom) and tetragonal In.", "Our list of phases has no other structure of this formula, so none was compared."], "structure": {"cell": {"a": 18.293, "b": 4.544, "c": 7.311}, "sites": [["Ca", "4c", 0.1425, 0.25, 0.0406], ["Pd", "4c", 0.2172, 0.25, 0.5496], ["Pd", "4c", 0.4608, 0.25, 0.752], ["In", "4c", 0.0689, 0.25, 0.4874], ["In", "4c", 0.3084, 0.25, 0.2505], ["In", "4c", 0.3136, 0.25, 0.8404], ["In", "4c", 0.4654, 0.25, 0.3611]], "relaxed_in": "r²SCAN", "before_relaxation": {"source": "a calculated one from the Alexandria database", "space_group": "Pnma", "cell": {"a": 18.437, "b": 4.55, "c": 7.437}, "sites": [["Ca", "4c", 0.1429, 0.25, 0.0423], ["Pd", "4c", 0.2189, 0.25, 0.5483], ["Pd", "4c", 0.4595, 0.25, 0.7527], ["In", "4c", 0.0698, 0.25, 0.4925], ["In", "4c", 0.3098, 0.25, 0.2493], ["In", "4c", 0.3132, 0.25, 0.8396], ["In", "4c", 0.4657, 0.25, 0.362]]}}, "values": {"formation_energy_eV_per_atom": -0.593, "energy_above_hull_meV_per_atom": 28, "cohesive_energy_eV_per_atom": 3.43, "band_gap_eV": 0.0, "states_at_fermi_level_per_eV_per_atom": 0.4, "unenhanced_sommerfeld_coefficient_mJ_per_K2_per_mol_of_atoms": 0.95, "density_g_per_cm3": 7.78, "volume_Å3_per_atom": 21.7, "magnetic_order": "none", "dimensions_of_bonding": 3, "is_polar": false, "nearest_neighbours_Å": {"Pd–In": 2.75, "Ca–In": 3.24}, "neighbours": {"Ca": "10 In at 3.24 to 3.53 Å and 4 Pd (2 at 3.34 and 2 at 3.43 Å)", "Pd1": "7 In (4 at 2.75, 1 at 2.76 and 2 at 2.80 Å) and 2 Ca at 3.43 Å", "Pd2": "7 In at 2.75 to 2.90 Å and 2 Ca at 3.34 Å", "In1": "4 Pd (2 at 2.75 and 2 at 2.90 Å), 5 In (1 at 3.17, 2 at 3.31 and 2 at 3.40 Å) and 1 Ca at 3.53 Å", "In2": "3 Pd at 2.75 Å, 4 In (1 at 2.98, 1 at 3.00 and 2 at 3.25 Å) and 3 Ca (2 at 3.24 and 1 at 3.40 Å)", "In3": "4 Pd (1 at 2.76, 1 at 2.77 and 2 at 2.80 Å), 5 In (1 at 3.00, 2 at 3.25 and 2 at 3.31 Å) and 3 Ca (2 at 3.26 and 1 at 3.45 Å)", "In4": "3 Pd (2 at 2.77 and 1 at 2.86 Å), 4 In (1 at 2.98, 1 at 3.17 and 2 at 3.30 Å) and 3 Ca (2 at 3.28 and 1 at 3.32 Å)"}, "lowest_mixture_of_other_formulas": [{"formula": "Pd2In3", "space_group": "P-3m1", "share_of_atoms": 0.476, "formation_energy_eV_per_atom": -0.556, "structure_is_from": "the Materials Project"}, {"formula": "CaPdIn2", "space_group": "Cmcm", "share_of_atoms": 0.381, "formation_energy_eV_per_atom": -0.715, "structure_is_from": "the Materials Project"}, {"formula": "CaIn2", "space_group": "P6_3/mmc", "share_of_atoms": 0.143, "formation_energy_eV_per_atom": -0.594, "structure_is_from": "the Materials Project"}], "energy_above_that_mixture_meV_per_atom": 28}, "notes_on_the_results": {"notes": ["No moments survive from a start with parallel spins."]}, "run_times": {"relaxation_and_ground_state": ["The learned potential PET-MAD, first guess at the structure, which DFT may not use (28 atoms): 25 s on 4 vCPUs (Intel Xeon).", "r²SCAN single point (28 atoms, 18 k-points, spin-polarised): 1.9 min on 4 vCPUs (Intel Xeon).", "r²SCAN single point, 3 runs (28 atoms): from 12 s (56 k-points, light settings) to 31 s (140 k-points) on 16 vCPUs (Intel Xeon), summing to 70 s.", "r²SCAN relaxation (28 atoms, 80 k-points, 5 steps): 95 s on 16 vCPUs (Intel Xeon).", "r²SCAN single point with band energies (28 atoms, 84 k-points, bands at 108 k-points): 86 s on 16 vCPUs (Intel Xeon).", "Together these used 76 vCPU-minutes."]}}